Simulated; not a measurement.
{"material": "amorphous SiO₂/largely crystalline HfO₂ with an oxide layer of 75% Lu and 25% W", "family": "dipole layers between amorphous silica and largely crystalline hafnia", "design": {"dopant": "W", "codopant": "Lu", "share": 75}, "added_cations_1e14_per_cm2": {"Lu": 5.44, "W": 1.81}, "method": "Learned potentials made this structure. NEP89 quenched the two films, and PET-MAD relaxed them, and then, with every mass set to 25 u, melted the middle of the stack at 5000 K, held it at 3200 K for 4.5 ps, cooled it to 1400 K in 9 ps and then to 100 K, and relaxed it. r²SCAN at 500 eV (PAW, Γ point, dipole correction) then relaxed it for up to 12 steps, towards 0.12 eV/Å. Atoms tagged 0 stayed where the potentials put them, and those tagged 2 moved as one body. The undoped stacks' and crystalline oxides' values were calculated beforehand in the DFT code, with the same PAW files. A threshold shift is the vacuum step of a blank, which is the same stack with a layer of HfO₂, less this stack's.", "check_against_measurements": "This method missed its check: for six elements, differences between mean shifts were 0.32 V off, where 0.25 was allowed and predicting no change gives 0.44. That supports a large change's direction, and not its size. The other quantities are unchecked. No measured shift was compared for Lu. No measured shift was compared for W.", "limits": "There is no silicon channel, gate metal or fixed charge, and the layer was put at the interface by hand. The potentials have no explicit long-range electrostatics. PET-MAD's energies favour large dipoles more than r²SCAN's do, so it probably exaggerates differences between layers. The slab's free faces can set its gap. The melt's height is fixed by an assumed volume for each oxide, which the added thickness mostly repeats.", "note": "This is one small glass. Its step scatters from glass to glass by 0.6 to 1.2 V, depending on the layer, so only the mean of many is a prediction. A state's shares are as the DFT code divides it among the atoms, and another division would give other shares.", "zero_of_the_shifts": "The blank only adds HfO₂ to HfO₂, which should shift nothing, yet its vacuum step lies 0.26 ± 0.05 V from that of the stack with no layer, for an unknown cause. So the zero of these shifts is unsure by about that much, and those from the blank were mostly more negative than the measured ones. This layer's mean shift is negative from the blank and positive from the stack with no layer, so the calculation doesn't show which way it moves a threshold.", "threshold_shift_of_all_cells_V": {"mean": -0.104, "standard_error": 0.07, "cells": 127, "mean_from_the_stack_with_no_layer": 0.164}, "r2SCAN": {"vacuum_step_hafnia_less_silica_eV": -1.209, "slab_gap_eV": 3.148, "highest_filled_state_shares": {"O": 0.9, "Si": 0.03, "Hf": 0.01, "Lu": 0.06, "W": 0.0}, "lowest_empty_state_shares": {"O": 0.4, "Si": 0.01, "Hf": 0.0, "Lu": 0.04, "W": 0.56}, "threshold_shift_V": -0.291, "largest_force_left_eV_per_angstrom": 0.1, "dopants": {"Lu": {"effective_coordination_number": 5.45, "oxygen_bond_angstrom": 2.22, "share_of_its_oxygens_on_Si": 0.52, "share_of_its_oxygens_on_Hf": 0.33}, "W": {"effective_coordination_number": 4.3, "oxygen_bond_angstrom": 1.818, "share_of_its_oxygens_on_Si": 0.22, "share_of_its_oxygens_on_Hf": 0.0}}, "Si_O_Si_bridges": 41, "oxygens_on_one_Si": 14, "O_O_bonds": 0}, "structure_from_the_learned_potentials": {"cell_angstrom": [10.5, 10.5, 30.0], "elements": "O Si O O O O Si O O O Si O O O Si O O Si O Si O Si O O O Si O Si Si O Si Si O O O O Si O O O O O Si O O O O O Si Si Si Si O O O O O O O O Si O O Si Si Si O O Si O Si O O Hf O Hf Hf Hf Hf O Hf O Hf Hf O O Hf O Hf O Hf O Hf O O Hf O O O Hf O Hf O O O O O O O O O O Hf O O O O O O O O O O O Hf Hf Hf O Hf O O Hf O O O O Hf O Hf O Hf O O O O Lu W Lu O O O O O O Lu W O Lu O O O Lu O O O O Lu", "tags": "01010000100110100100010101110100001000111101111011010101101111101001001111221122122112121211222211111221222112212122211112221221111212111222212111111111111111111111111", "positions_angstrom": [[2.121, 7.28, 5.496], [6.774, 9.166, 10.067], [10.264, 1.556, 8.231], [6.196, 1.754, 12.504], [2.691, 8.242, 7.985], [8.355, 8.876, 7.051], [4.831, 10.38, 6.38], [0.05, 10.174, 6.27], [3.876, 3.842, 10.654], [6.27, 8.581, 8.618], [0.687, 0.964, 7.007], [10.374, 8.42, 12.386], [9.701, 3.554, 9.86], [10.127, 7.461, 5.867], [0.87, 7.28, 11.705], [0.096, 8.623, 8.283], [5.405, 4.219, 6.646], [5.338, 4.433, 10.152], [1.073, 3.748, 7.836], [0.381, 2.865, 8.99], [3.674, 9.359, 5.801], [9.264, 3.11, 11.357], [3.021, 3.514, 5.973], [4.627, 9.612, 17.459], [0.8, 4.905, 5.512], [6.968, 1.254, 13.891], [6.003, 3.918, 14.434], [2.902, 2.548, 10.904], [0.868, 6.426, 6.08], [6.04, 5.388, 11.219], [1.425, 3.586, 6.261], [3.498, 0.993, 8.602], [4.831, 1.484, 5.906], [4.603, 10.494, 7.972], [6.29, 0.263, 10.289], [6.742, 6.724, 6.889], [9.913, 8.779, 6.821], [4.023, 2.496, 8.204], [3.475, 1.132, 10.238], [1.331, 4.482, 13.78], [6.935, 8.121, 17.229], [8.479, 4.278, 12.103], [6.857, 8.356, 7.133], [0.436, 1.112, 17.211], [2.151, 7.644, 12.621], [8.346, 9.22, 10.344], [7.851, 6.742, 12.544], [1.055, 6.288, 7.698], [0.545, 5.444, 14.898], [9.04, 5.672, 12.735], [1.317, 7.613, 8.588], [5.377, 8.31, 16.8], [0.813, 2.128, 5.858], [10.413, 5.977, 11.864], [2.126, 0.716, 7.75], [5.22, 6.796, 13.175], [1.532, 2.648, 10.072], [6.137, 9.443, 6.137], [6.233, 3.022, 10.088], [1.335, 7.367, 10.168], [6.283, 6.786, 12.019], [10.443, 2.587, 12.325], [8.34, 1.742, 11.119], [5.452, 5.758, 7.259], [6.652, 1.698, 10.946], [3.242, 7.932, 6.468], [4.287, 6.706, 6.652], [6.086, 8.147, 11.135], [4.372, 2.923, 6.661], [5.309, 5.519, 8.866], [1.167, 2.903, 13.392], [7.85, 10.422, 13.543], [4.528, 2.274, 19.932], [7.524, 6.379, 18.094], [2.506, 3.348, 22.483], [4.257, 4.762, 22.969], [4.076, 5.875, 18.845], [9.359, 3.275, 20.286], [4.256, 10.01, 22.982], [6.011, 5.874, 22.688], [5.983, 8.776, 20.442], [9.505, 3.345, 22.487], [0.756, 4.76, 22.969], [2.369, 8.263, 20.345], [4.19, 4.678, 20.804], [2.506, 0.622, 22.686], [9.377, 8.209, 20.321], [4.255, 8.636, 24.454], [0.655, 0.226, 19.003], [7.752, 3.387, 24.441], [3.976, 0.461, 18.985], [3.605, 5.461, 15.247], [9.507, 2.094, 24.071], [2.506, 8.596, 22.499], [4.253, 3.39, 24.44], [0.757, 10.008, 22.982], [8.127, 1.208, 17.102], [7.45, 2.457, 19.519], [9.687, 1.356, 19.923], [0.653, 5.61, 18.957], [2.291, 6.842, 18.767], [7.758, 4.76, 22.972], [0.756, 6.194, 24.5], [7.432, 7.427, 20.024], [4.257, 0.951, 24.499], [6.004, 3.35, 22.485], [6.004, 8.598, 22.499], [0.799, 4.869, 16.382], [3.3, 1.352, 17.327], [0.757, 0.95, 24.501], [0.759, 3.389, 24.439], [4.764, 6.874, 17.293], [2.507, 7.341, 24.078], [6.045, 5.174, 19.013], [7.762, 6.194, 24.502], [9.506, 0.617, 22.691], [6.008, 0.623, 22.688], [0.805, 4.356, 20.765], [9.504, 5.509, 14.29], [2.037, 1.536, 19.724], [0.712, 9.614, 20.84], [9.508, 5.872, 22.684], [9.505, 8.594, 22.497], [4.256, 6.196, 24.498], [6.052, 3.656, 20.328], [7.755, 10.008, 22.984], [6.007, 2.098, 24.069], [10.093, 3.902, 18.607], [2.687, 3.258, 20.368], [7.844, 9.778, 20.893], [5.149, 3.642, 16.959], [2.507, 2.099, 24.068], [3.328, 2.583, 15.091], [2.505, 5.875, 22.684], [0.612, 7.08, 20.541], [4.105, 9.819, 20.851], [7.964, 0.546, 18.968], [7.757, 0.949, 24.504], [9.508, 7.341, 24.078], [0.757, 8.636, 24.454], [6.008, 7.343, 24.08], [2.35, 9.58, 18.833], [7.752, 8.634, 24.455], [2.555, 4.285, 18.614], [9.454, 6.684, 18.685], [3.616, 7.332, 14.208], [4.502, 3.929, 15.33], [7.277, 3.09, 16.289], [6.049, 10.445, 19.248], [7.847, 4.532, 20.909], [0.253, 0.013, 13.507], [7.86, 4.968, 16.853], [5.848, 1.159, 15.058], [8.164, 2.21, 14.525], [9.643, 0.795, 15.47], [0.834, 8.897, 14.152], [9.446, 9.523, 18.777], [4.055, 0.249, 15.658], [4.962, 8.633, 15.27], [2.489, 9.433, 14.65], [1.089, 6.996, 14.781], [9.157, 10.191, 11.959], [0.76, 2.212, 14.812], [4.394, 7.408, 20.128], [10.288, 9.131, 15.555], [2.486, 2.45, 12.48], [1.65, 2.811, 16.799]]}, "structure_after_r2SCAN": {"cell_angstrom": [10.5, 10.5, 30.0], "elements": "O Si O O O O Si O O O Si O O O Si O O Si O Si O Si O O O Si O Si Si O Si Si O O O O Si O O O O O Si O O O O O Si Si Si Si O O O O O O O O Si O O Si Si Si O O Si O Si O O Hf O Hf Hf Hf Hf O Hf O Hf Hf O O Hf O Hf O Hf O Hf O O Hf O O O Hf O Hf O O O O O O O O O O Hf O O O O O O O O O O O Hf Hf Hf O Hf O O Hf O O O O Hf O Hf O Hf O O O O Lu W Lu O O O O O O Lu W O Lu O O O Lu O O O O Lu", "tags": "01010000100110100100010101110100001000111101111011010101101111101001001111221122122112121211222211111221222112212122211112221221111212111222212111111111111111111111111", "positions_angstrom": [[2.121, 7.28, 5.496], [6.765, 9.164, 10.067], [10.264, 1.556, 8.231], [6.207, 1.744, 12.448], [2.691, 8.242, 7.985], [8.355, 8.876, 7.051], [4.831, 10.38, 6.38], [0.05, 10.174, 6.27], [3.869, 3.853, 10.634], [6.27, 8.581, 8.618], [0.687, 0.964, 7.007], [10.328, 8.395, 12.312], [9.703, 3.588, 9.83], [10.127, 7.461, 5.867], [0.839, 7.256, 11.671], [0.096, 8.623, 8.283], [5.405, 4.219, 6.646], [5.336, 4.436, 10.142], [1.073, 3.748, 7.836], [0.381, 2.865, 8.99], [3.674, 9.359, 5.801], [9.233, 3.128, 11.311], [3.021, 3.514, 5.973], [4.536, 9.541, 17.249], [0.8, 4.905, 5.512], [7.021, 1.324, 13.827], [5.99, 3.886, 14.226], [2.905, 2.556, 10.874], [0.868, 6.426, 6.08], [6.053, 5.381, 11.198], [1.425, 3.586, 6.261], [3.498, 0.993, 8.602], [4.831, 1.484, 5.906], [4.603, 10.494, 7.972], [6.272, 0.259, 10.249], [6.742, 6.724, 6.889], [9.913, 8.779, 6.821], [4.023, 2.496, 8.204], [3.478, 1.128, 10.235], [1.224, 4.485, 13.682], [6.738, 7.967, 17.223], [8.46, 4.275, 12.092], [6.857, 8.356, 7.133], [0.428, 0.998, 17.015], [2.107, 7.665, 12.602], [8.341, 9.235, 10.312], [7.811, 6.75, 12.528], [1.055, 6.288, 7.698], [0.525, 5.476, 14.822], [9.002, 5.686, 12.708], [1.317, 7.613, 8.588], [5.298, 8.286, 16.551], [0.813, 2.128, 5.858], [10.368, 5.965, 11.804], [2.126, 0.716, 7.75], [5.145, 6.747, 13.126], [1.534, 2.628, 10.048], [6.137, 9.443, 6.137], [6.213, 3.02, 10.044], [1.362, 7.348, 10.156], [6.248, 6.782, 12.007], [10.409, 2.537, 12.242], [8.322, 1.763, 11.026], [5.452, 5.758, 7.259], [6.643, 1.694, 10.888], [3.242, 7.932, 6.468], [4.287, 6.706, 6.652], [6.071, 8.15, 11.129], [4.372, 2.923, 6.661], [5.309, 5.519, 8.866], [1.12, 2.908, 13.308], [7.962, 10.519, 13.485], [4.516, 2.17, 19.698], [7.56, 6.255, 17.923], [2.488, 3.199, 22.175], [4.239, 4.613, 22.66], [4.047, 5.764, 18.346], [9.386, 3.177, 19.961], [4.238, 9.86, 22.674], [5.993, 5.725, 22.38], [5.988, 8.618, 20.113], [9.487, 3.195, 22.179], [0.738, 4.61, 22.66], [2.385, 8.12, 20.031], [4.179, 4.579, 20.498], [2.488, 0.473, 22.378], [9.422, 8.074, 20.059], [4.237, 8.486, 24.146], [0.626, 0.115, 18.788], [7.734, 3.238, 24.133], [3.943, 0.364, 18.769], [3.462, 5.233, 14.931], [9.489, 1.944, 23.762], [2.488, 8.447, 22.19], [4.235, 3.241, 24.131], [0.739, 9.858, 22.674], [8.138, 0.968, 16.868], [7.4, 2.439, 18.999], [9.614, 1.253, 19.717], [0.67, 5.489, 18.556], [2.283, 6.728, 18.429], [7.74, 4.611, 22.664], [0.738, 6.045, 24.191], [7.487, 7.262, 19.85], [4.239, 0.802, 24.191], [5.986, 3.2, 22.176], [5.986, 8.448, 22.191], [0.794, 4.93, 16.317], [3.287, 1.319, 17.152], [0.739, 0.801, 24.192], [0.741, 3.239, 24.131], [4.469, 6.872, 16.705], [2.489, 7.192, 23.77], [6.0, 5.156, 18.732], [7.744, 6.044, 24.194], [9.488, 0.468, 22.383], [5.99, 0.473, 22.38], [0.773, 4.232, 20.459], [9.479, 5.586, 14.257], [2.004, 1.44, 19.506], [0.688, 9.474, 20.572], [9.49, 5.723, 22.376], [9.487, 8.444, 22.189], [4.238, 6.046, 24.19], [6.022, 3.578, 20.002], [7.737, 9.858, 22.676], [5.989, 1.949, 23.761], [10.248, 3.643, 18.271], [2.68, 3.176, 20.085], [7.824, 9.652, 20.593], [5.048, 3.678, 16.794], [2.489, 1.949, 23.76], [3.371, 2.4, 14.863], [2.487, 5.725, 22.375], [0.653, 6.955, 20.234], [4.093, 9.639, 20.564], [7.939, 0.425, 18.744], [7.739, 0.799, 24.196], [9.49, 7.191, 23.77], [0.739, 8.486, 24.146], [5.99, 7.194, 23.772], [2.301, 9.477, 18.575], [7.734, 8.485, 24.147], [2.575, 4.177, 18.309], [9.485, 6.567, 18.414], [3.61, 7.284, 14.287], [4.483, 3.802, 15.092], [7.202, 2.919, 16.337], [6.021, 10.361, 19.009], [7.835, 4.384, 20.581], [0.405, 0.02, 13.327], [7.885, 4.811, 16.733], [5.914, 1.219, 15.012], [8.178, 2.292, 14.486], [9.639, 0.757, 15.276], [0.874, 8.887, 14.014], [9.437, 9.41, 18.529], [4.065, 0.261, 15.449], [5.102, 8.746, 15.017], [2.506, 9.394, 14.617], [1.122, 6.99, 14.723], [9.231, 10.258, 11.857], [0.73, 2.219, 14.718], [4.421, 7.295, 19.648], [10.226, 9.087, 15.337], [2.455, 2.477, 12.429], [1.594, 2.722, 16.699]]}, "run_times": ["melt and quench of 2 cells with the learned potential PET-MAD, 64 runs (167 atoms): 3,317 to 6,830 s each on 4 vCPUs (AMD EPYC).", "r²SCAN relaxation, 128 runs (167 atoms): 148 to 882 s each on 16 vCPUs (AMD EPYC, Intel Xeon).", "HSE06 single point, 4 runs (167 atoms): 535 to 853 s each on 16 vCPUs (AMD EPYC, Intel Xeon)."]}